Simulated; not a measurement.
{"formula": "La2OSe2", "space_group": "Cmc2_1", "property": "Bader charges", "method": {"name": "r²SCAN+rVV10, with Bader's analysis of the density", "program": "our DFT code", "known_error": "In our tests on over 100 crystals, our DFT code's and VASP's mean charges of an element differed by 0.01 e in the median, and by about 0.3 e at most, in perchlorates, where our DFT code's match a calculation with all the electrons."}, "notes": ["Sites are numbered by element in the order of the structure's list, and are given only where an element's atoms differ by 0.05 e or more.", "A Bader charge is not an oxidation state: in a salt it's usually smaller, and in an alloy it also counts how the atoms share the space.", "Our own script averages the atoms' charges, and gives any maximum of the density on a bond between two like atoms of a non-metal or metalloid to those atoms.", "The remaining notes are on the crystal's structure and ground state.", "The gap in r²SCAN+rVV10 is typically 20 to 30% too narrow, by our tests."], "caution": "The crystal's structure or ground state is in some doubt; see the notes after the results.", "values": {"mean_charges_e": {"La": 1.94, "O": -1.35, "Se": -1.26}, "charges_of_unlike_sites_e": {"La1": 1.91, "La2": 1.97}, "mean_basin_volumes_Å3": {"La": 20.8, "O": 14.5, "Se": 34.4}}, "structure": {"cell": {"a": 4.17, "b": 15.932, "c": 7.523}, "sites": [["La", "4a", 0, 0.0586, 0], ["La", "4a", 0, 0.3421, 0.1132], ["O", "4a", 0, 0.0971, 0.6847], ["Se", "4a", 0, 0.2942, 0.4958], ["Se", "4a", 0, 0.4592, 0.8044]], "relaxed_in": "r²SCAN+rVV10", "starting_structure": "a calculated one from the Alexandria database"}, "ground_state": {"method": "r²SCAN+rVV10", "program": "our DFT code", "energy_above_hull_meV_per_atom": 47, "magnetic_order": "none"}, "notes_on_the_results": {"notes": ["The remaining notes are on the crystal's structure and ground state.", "Another structure of this formula, one from the Materials Project in space group P2_1/c, lies 47 meV per atom below the crystal."]}, "run_times": {"this_property": ["Our DFT code, r²SCAN+rVV10 single point with Bader charges (10 atoms, 160 k-points): 32 s on 4 vCPUs (AMD EPYC)."]}}